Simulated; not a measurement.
{"formula": "CsAcSeS", "space_group": "R3m", "property": "band gap", "method": {"name": "HSE06, without phonons or spin–orbit coupling, but for the values that name the coupling", "program": "dft", "known_error": "In our tests on 150 semiconductors to which it gave 1 to 4 eV, HSE06 missed the measured gap by 0.3 eV on average, and was up to about 1 eV too narrow in ionic ones."}, "notes": ["The change that spin–orbit coupling makes to the gap is from HSE06 made self-consistent with it.", "In our tests on 16 gaps under 4 eV, HSE06 with the coupling was 0.2 eV narrower than measured on average, and it can be 1 eV narrower in an ionic crystal.", "Coordinates of k are in the reciprocal axes of the conventional cell."], "structure": {"cell": {"a": 4.493, "c": 24.971}, "sites": [["Cs", "3a", 0, 0, 0], ["Ac", "3a", 0, 0, 0.1642], ["Se", "3a", 0, 0, 0.5674], ["S", "3a", 0, 0, 0.7696]], "relaxed_in": "r²SCAN+rVV10", "starting_structure": "a calculated one from the Alexandria database"}, "values": {"band_gap_eV": 3.51, "gap_type": "indirect", "valence_top_at": "Γ", "conduction_bottom_at": "zone-boundary point k = (0, 0.5, 1)", "least_direct_gap_eV": 3.64, "least_direct_gap_at": "zone-boundary point k = (0, 0.5, 1)", "band_gap_with_spin_orbit_eV": 3.37, "least_direct_gap_with_spin_orbit_eV": 3.55}, "ground_state": {"method": "r²SCAN+rVV10", "program": "dft", "energy_above_hull_meV_per_atom": 28, "band_gap_eV": 3.01, "band_gap_with_spin_orbit_eV": 2.89, "magnetic_order": "none"}, "run_times": {"this_property": ["HSE06 single point with band energies (4 atoms, 49 k-points, bands at 4 k-points): 13 s on 16 vCPUs (Intel Xeon).", "HSE06 single point (4 atoms, 32 k-points): 8 s on 16 vCPUs (Intel Xeon).", "HSE06+SOC single point (4 atoms, 32 k-points): 98 s on 16 vCPUs (Intel Xeon).", "Together these used 32 vCPU-minutes."]}}